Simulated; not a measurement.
{"formula": "La4SeBr5", "space_group": "C2/m", "property": "Bader charges", "method": {"name": "r²SCAN+rVV10, with Bader's analysis of the density", "program": "our DFT code", "known_error": "In our tests on over 100 crystals, our DFT code's and VASP's mean charges of an element differed by 0.01 e in the median, and by about 0.3 e at most, in perchlorates, where our DFT code's match a calculation with all the electrons."}, "notes": ["Sites are numbered by element in the order of the structure's list, and are given only where an element's atoms differ by 0.05 e or more.", "A Bader charge is not an oxidation state: in a salt it's usually smaller, and in an alloy it also counts how the atoms share the space.", "Our own script averages the atoms' charges, and gives any maximum of the density on a bond between two like atoms of a non-metal or metalloid to those atoms.", "Electrons between the atoms, as in an electride, count as an atom's unless the density has a maximum there."], "values": {"mean_charges_e": {"La": 1.46, "Se": -1.85, "Br": -0.8}, "charges_of_unlike_sites_e": {"Br1": -0.81, "Br2": -0.83, "Br3": -0.76}, "mean_basin_volumes_Å3": {"La": 24.8, "Se": 30.7, "Br": 38.2}}, "structure": {"cell": {"a": 18.689, "b": 4.138, "c": 8.713, "beta": 105.9}, "sites": [["La", "4i", 0.1583, 0, 0.0824], ["La", "4i", 0.5019, 0, 0.2319], ["Se", "2a", 0, 0, 0], ["Br", "2c", 0, 0, 0.5], ["Br", "4i", 0.3311, 0, 0.1831], ["Br", "4i", 0.3287, 0, 0.6519]], "relaxed_in": "r²SCAN+rVV10", "starting_structure": "a calculated one from the Alexandria database"}, "ground_state": {"method": "r²SCAN+rVV10", "program": "our DFT code", "energy_above_hull_meV_per_atom": 27, "magnetic_order": "none"}, "run_times": {"this_property": ["Our DFT code, r²SCAN+rVV10 single point with Bader charges (10 atoms, 288 k-points): 31 s on 16 vCPUs (Intel Xeon)."]}}